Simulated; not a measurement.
{"formula": "Y3AsS6", "space_group": "Cmc2_1", "property": "infrared spectrum", "method": {"name": "r²SCAN, from the harmonic vibrations at Γ and the Born charges", "program": "dft", "known_error": "In our tests of r²SCAN on 200 measured infrared and Raman lines of 41 crystals, half of the frequencies were within 1.6% and nine in ten within 7%, soft ones worst, but no intensity was compared with a measurement."}, "notes": ["By symmetry, the optical modes are 13A2, seen in Raman spectra alone; and 16A1 + 12B1 + 16B2, seen in both Raman and infrared spectra.", "Only a few kinds of bond are examined in naming a mode's motion, so it may also stretch others.", "The lines are at their harmonic, transverse frequencies, and a negative one is imaginary. Stability away from Γ wasn't calculated. Intensities are areas, averaged over directions and for a mole of the formula as it's written. A relative one has the largest as 100, and is null where symmetry forbids the line. Brackets give the direction of the field that is absorbed. Only the main shares of the kinetic energy are given.", "The remaining notes are on the crystal's structure and ground state.", "The gap in r²SCAN is typically 20 to 30% too narrow, by our tests."], "caution": "Some of these results are doubtful; see the notes after them.", "structure": {"cell": {"a": 10.547, "b": 13.107, "c": 6.911}, "sites": [["Y", "4a", 0, 0.0994, 0], ["Y", "8b", 0.1865, 0.3973, 0.0733], ["As", "4a", 0, 0.3207, 0.638], ["S", "4a", 0, 0.276, 0.2107], ["S", "4a", 0, 0.4753, 0.8196], ["S", "8b", 0.1628, 0.2396, 0.7875], ["S", "8b", 0.1643, 0.0242, 0.2846]], "relaxed_in": "r²SCAN", "starting_structure": "a calculated one from the Alexandria database"}, "values": {"infrared_active_lines": 44, "strongest_line_cm-1": 202, "its_intensity_km_per_mol": 638, "total_intensity_km_per_mol": 4974, "highest_polar_longitudinal_frequency_cm-1": 375, "lines": [{"frequency_cm-1": -11, "symmetry": "A2", "relative_intensity": null, "raman_active": true, "kinetic_energy": "As 48%, S 43%"}, {"frequency_cm-1": 64, "symmetry": "A1 (∥ c)", "relative_intensity": 2, "raman_active": true, "kinetic_energy": "As 49%, S 39%"}, {"frequency_cm-1": 72, "symmetry": "B1 (∥ a)", "relative_intensity": 0, "raman_active": true, "kinetic_energy": "As 39%, Y 31%, S 30%"}, {"frequency_cm-1": 78, "symmetry": "B1 (∥ a)", "relative_intensity": 0, "raman_active": true, "kinetic_energy": "Y 75%, S 20%"}, {"frequency_cm-1": 84, "symmetry": "A2", "relative_intensity": null, "raman_active": true, "kinetic_energy": "Y 71%, S 27%"}, {"frequency_cm-1": 93, "symmetry": "B2 (∥ b)", "relative_intensity": 2, "raman_active": true, "kinetic_energy": "Y 42%, As 32%, S 26%"}, {"frequency_cm-1": 97, "symmetry": "A1 (∥ c)", "relative_intensity": 0, "raman_active": true, "kinetic_energy": "Y 66%, S 30%"}, {"frequency_cm-1": 99, "symmetry": "A2", "relative_intensity": null, "raman_active": true, "kinetic_energy": "Y 84%"}, {"frequency_cm-1": 100, "symmetry": "A1 (∥ c)", "relative_intensity": 0, "raman_active": true, "kinetic_energy": "Y 84%"}, {"frequency_cm-1": 102, "symmetry": "B2 (∥ b)", "relative_intensity": 1, "raman_active": true, "kinetic_energy": "Y 51%, As 27%, S 21%"}, {"frequency_cm-1": 104, "symmetry": "A1 (∥ c)", "relative_intensity": 0, "raman_active": true, "kinetic_energy": "As 39%, Y 34%, S 27%"}, {"frequency_cm-1": 107, "symmetry": "B2 (∥ b)", "relative_intensity": 0, "raman_active": true, "kinetic_energy": "Y 81%"}, {"frequency_cm-1": 108, "symmetry": "B1 (∥ a)", "relative_intensity": 4, "raman_active": true, "kinetic_energy": "Y 65%, S 28%"}, {"frequency_cm-1": 115, "symmetry": "A2", "relative_intensity": null, "raman_active": true, "kinetic_energy": "Y 68%, S 27%"}, {"frequency_cm-1": 120, "symmetry": "A2", "relative_intensity": null, "raman_active": true, "kinetic_energy": "Y 88%"}, {"frequency_cm-1": 121, "symmetry": "B2 (∥ b)", "relative_intensity": 7, "raman_active": true, "kinetic_energy": "Y 38%, As 34%, S 27%"}, {"frequency_cm-1": 141, "symmetry": "A1 (∥ c)", "relative_intensity": 8, "raman_active": true, "kinetic_energy": "Y 71%, S 23%"}, {"frequency_cm-1": 144, "symmetry": "B2 (∥ b)", "relative_intensity": 2, "raman_active": true, "kinetic_energy": "Y 61%, S 28%"}, {"frequency_cm-1": 161, "symmetry": "B1 (∥ a)", "relative_intensity": 4, "raman_active": true, "kinetic_energy": "S 55%, Y 45%"}, {"frequency_cm-1": 164, "symmetry": "A1 (∥ c)", "relative_intensity": 25, "raman_active": true, "kinetic_energy": "S 50%, Y 38%"}, {"frequency_cm-1": 166, "symmetry": "B1 (∥ a)", "relative_intensity": 7, "raman_active": true, "kinetic_energy": "S 83%, Y 16%", "motion": "turns AsS₃ groups"}, {"frequency_cm-1": 166, "symmetry": "A1 (∥ c)", "relative_intensity": 19, "raman_active": true, "kinetic_energy": "S 78%", "motion": "stretches Y–S"}, {"frequency_cm-1": 168, "symmetry": "A2", "relative_intensity": null, "raman_active": true, "kinetic_energy": "S 87%", "motion": "turns AsS₃ groups"}, {"frequency_cm-1": 177, "symmetry": "B2 (∥ b)", "relative_intensity": 12, "raman_active": true, "kinetic_energy": "S 69%, Y 20%"}, {"frequency_cm-1": 181, "symmetry": "A2", "relative_intensity": null, "raman_active": true, "kinetic_energy": "S 79%, Y 21%", "motion": "stretches Y–S"}, {"frequency_cm-1": 189, "symmetry": "B1 (∥ a)", "relative_intensity": 6, "raman_active": true, "kinetic_energy": "S 64%, Y 36%", "motion": "stretches Y–S"}, {"frequency_cm-1": 190, "symmetry": "A1 (∥ c)", "relative_intensity": 4, "raman_active": true, "kinetic_energy": "S 79%", "motion": "stretches Y–S"}, {"frequency_cm-1": 193, "symmetry": "B2 (∥ b)", "relative_intensity": 0, "raman_active": true, "kinetic_energy": "Y 58%, S 40%", "motion": "stretches Y–S"}, {"frequency_cm-1": 202, "symmetry": "B1 (∥ a)", "relative_intensity": 100, "raman_active": true, "kinetic_energy": "S 80%, Y 20%", "motion": "stretches Y–S"}, {"frequency_cm-1": 206, "symmetry": "B2 (∥ b)", "relative_intensity": 72, "raman_active": true, "kinetic_energy": "S 67%, Y 28%", "motion": "stretches Y–S"}, {"frequency_cm-1": 209, "symmetry": "A1 (∥ c)", "relative_intensity": 30, "raman_active": true, "kinetic_energy": "S 78%, Y 19%", "motion": "stretches Y–S"}, {"frequency_cm-1": 213, "symmetry": "B1 (∥ a)", "relative_intensity": 0, "raman_active": true, "kinetic_energy": "S 92%", "motion": "stretches Y–S"}, {"frequency_cm-1": 214, "symmetry": "A2", "relative_intensity": null, "raman_active": true, "kinetic_energy": "S 83%", "motion": "stretches Y–S"}, {"frequency_cm-1": 218, "symmetry": "A1 (∥ c)", "relative_intensity": 91, "raman_active": true, "kinetic_energy": "S 54%, Y 43%"}, {"frequency_cm-1": 221, "symmetry": "A2", "relative_intensity": null, "raman_active": true, "kinetic_energy": "S 81%, Y 17%", "motion": "stretches Y–S"}, {"frequency_cm-1": 228, "symmetry": "B2 (∥ b)", "relative_intensity": 59, "raman_active": true, "kinetic_energy": "S 65%, Y 31%", "motion": "stretches Y–S"}, {"frequency_cm-1": 232, "symmetry": "B1 (∥ a)", "relative_intensity": 34, "raman_active": true, "kinetic_energy": "S 71%, Y 28%", "motion": "stretches Y–S"}, {"frequency_cm-1": 239, "symmetry": "A2", "relative_intensity": null, "raman_active": true, "kinetic_energy": "S 93%", "motion": "stretches Y–S"}, {"frequency_cm-1": 242, "symmetry": "A1 (∥ c)", "relative_intensity": 42, "raman_active": true, "kinetic_energy": "S 87%", "motion": "stretches Y–S"}, {"frequency_cm-1": 244, "symmetry": "B2 (∥ b)", "relative_intensity": 23, "raman_active": true, "kinetic_energy": "S 87%", "motion": "stretches Y–S"}, {"frequency_cm-1": 249, "symmetry": "B1 (∥ a)", "relative_intensity": 58, "raman_active": true, "kinetic_energy": "S 82%, Y 17%", "motion": "stretches Y–S"}, {"frequency_cm-1": 250, "symmetry": "A1 (∥ c)", "relative_intensity": 4, "raman_active": true, "kinetic_energy": "S 76%", "motion": "stretches Y–S"}, {"frequency_cm-1": 250, "symmetry": "B2 (∥ b)", "relative_intensity": 0, "raman_active": true, "kinetic_energy": "S 87%", "motion": "stretches Y–S"}, {"frequency_cm-1": 253, "symmetry": "A2", "relative_intensity": null, "raman_active": true, "kinetic_energy": "S 86%", "motion": "bends AsS₃ groups"}, {"frequency_cm-1": 261, "symmetry": "B2 (∥ b)", "relative_intensity": 19, "raman_active": true, "kinetic_energy": "S 83%", "motion": "stretches Y–S"}, {"frequency_cm-1": 274, "symmetry": "A1 (∥ c)", "relative_intensity": 39, "raman_active": true, "kinetic_energy": "S 84%", "motion": "stretches Y–S"}, {"frequency_cm-1": 281, "symmetry": "A1 (∥ c)", "relative_intensity": 0, "raman_active": true, "kinetic_energy": "S 73%, Y 17%"}, {"frequency_cm-1": 283, "symmetry": "B2 (∥ b)", "relative_intensity": 3, "raman_active": true, "kinetic_energy": "S 94%", "motion": "stretches Y–S"}, {"frequency_cm-1": 287, "symmetry": "B1 (∥ a)", "relative_intensity": 8, "raman_active": true, "kinetic_energy": "S 84%", "motion": "stretches Y–S"}, {"frequency_cm-1": 288, "symmetry": "A2", "relative_intensity": null, "raman_active": true, "kinetic_energy": "S 96%", "motion": "stretches Y–S"}, {"frequency_cm-1": 294, "symmetry": "B2 (∥ b)", "relative_intensity": 20, "raman_active": true, "kinetic_energy": "S 80%", "motion": "stretches Y–S"}, {"frequency_cm-1": 310, "symmetry": "A1 (∥ c)", "relative_intensity": 14, "raman_active": true, "kinetic_energy": "S 91%", "motion": "stretches Y–S"}, {"frequency_cm-1": 310, "symmetry": "B2 (∥ b)", "relative_intensity": 0, "raman_active": true, "kinetic_energy": "S 95%", "motion": "stretches Y–S"}, {"frequency_cm-1": 334, "symmetry": "B1 (∥ a)", "relative_intensity": 38, "raman_active": true, "kinetic_energy": "S 77%, As 20%", "motion": "stretches As–S antisymmetrically"}, {"frequency_cm-1": 345, "symmetry": "A2", "relative_intensity": null, "raman_active": true, "kinetic_energy": "S 74%, As 24%", "motion": "stretches As–S antisymmetrically"}, {"frequency_cm-1": 362, "symmetry": "B2 (∥ b)", "relative_intensity": 21, "raman_active": true, "kinetic_energy": "S 84%, As 15%", "motion": "stretches As–S"}, {"frequency_cm-1": 363, "symmetry": "A1 (∥ c)", "relative_intensity": 4, "raman_active": true, "kinetic_energy": "S 82%, As 18%", "motion": "stretches As–S"}]}, "ground_state": {"method": "r²SCAN", "program": "dft", "energy_above_hull_meV_per_atom": 62, "magnetic_order": "none"}, "notes_on_the_results": {"notes": ["The second strongest line, at 218 cm⁻¹, is 91% as strong as the strongest, so a small error could make them change places.", "The Born charges, as means over directions and each element's atoms, are 3.82 for Y, 2.67 for As and −2.35 for S. A line's dipole needn't follow from the mean Born charges, since their principal values run from 2.29 to 3.42 for As and from −3.24 to −1.25 for S.", "The lowest vibration at Γ, at 11i cm⁻¹, is too near zero to tell whether the crystal would distort."]}, "run_times": {"this_property": ["r²SCAN DFPT Γ-point phonons, permittivity and Born charges with their ground state (20 atoms, 36 k-points, further k-points of its own for the field's response): 55 s on 16 vCPUs (AMD EPYC)."]}}